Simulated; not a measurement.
{"formula": "CsTmS2", "space_group": "R-3m", "property": "phonon spectrum", "method": {"name": "harmonic phonons by finite displacements in r²SCAN+rVV10", "program": "Our DFT code for the forces and phonopy 4.13 for the interpolation, with our own scripts for the force constants and sums", "known_error": "In our tests of r²SCAN on insulators without moments, the highest optical frequency at Γ, without any longitudinal shift, was typically 1.3% from the measured one (91 crystals) and the entropy at 298 K 1.2% (62), with nine in ten within about 6 and 4%, but one soft polar mode was 30% too low."}, "notes": ["The force constants are from frozen waves at 8 distinct wavevectors, on a superlattice that is at least 15 Å across.", "The LO–TO splitting is from Born charges and ε∞ found by perturbation theory in our DFT code with r²SCAN.", "The optical frequencies at Γ are without the shift of the longitudinal modes.", "The sums over the modes are given whether or not the crystal survives to each temperature, and leave out anharmonicity and thermal expansion.", "The sums also lack the part of the 4f electrons that are held in the core.", "An instability between the calculated wavevectors could be missed, as could a weak one to a uniform strain.", "The Debye temperature is that of a Debye spectrum with the same mean frequency, and can lie far from the usual one, which rests on the sound waves.", "The dispersion's lines are in the reciprocal axes of the conventional cell, and run from Γ up to the wave that doubles the primitive cell. A point with * is interpolated, which is least sure for the lowest branches, and can make a real mode imaginary. At ζ = 0 the longitudinal modes have their shift for that direction.", "Wavevectors q are in the reciprocal axes of the conventional cell.", "Our tests of these vibrations against measurement had no crystal with a partly filled 4f shell in the core.", "The remaining notes are on the crystal's structure and ground state.", "Tm is calculated as trivalent, with its 4f electrons held in the core, so their moment and levels are left out. Its PAW file is pslibrary's, regenerated with an added f projector that was set by agreement with VASP.", "Tm's empty 4f level may really lie below the conduction band, and narrow the gap.", "The gap in r²SCAN+rVV10 is usually too narrow, unless a real 4f level lies inside it."], "values": {"has_imaginary_modes": false, "highest_frequency_cm-1": 298, "optical_frequencies_at_gamma_cm-1": [59, 59, 108, 178, 178, 219, 219, 241, 287], "highest_longitudinal_frequency_at_gamma_cm-1": 298, "frequencies_at_zone_boundary_cm-1": {"q = (0, 0, 3/2)": [38, 38, 47, 47, 76, 94, 179, 179, 218, 218, 291, 296], "q = (0, 1/2, 1)": [54, 64, 73, 81, 88, 140, 206, 212, 217, 226, 247, 284], "q = (1/2, 0, 1/2)": [55, 70, 79, 81, 84, 137, 207, 211, 221, 228, 250, 281]}, "dispersion_cm-1": {"(ζ, 0, 0)": {"ζ = 0": [0, 0, 0, 59, 59, 108, 178, 219, 219, 241, 286, 287], "ζ = 3/8*": [54, 67, 76, 76, 88, 127, 201, 213, 214, 238, 251, 283], "ζ = 3/4": [44, 47, 68, 69, 91, 109, 192, 208, 217, 243, 259, 284], "ζ = 9/8*": [41, 46, 51, 62, 67, 98, 183, 214, 217, 218, 281, 289], "ζ = 3/2": [54, 64, 73, 81, 88, 140, 206, 212, 217, 226, 247, 284]}, "(ζ, ζ, 0)": {"ζ = 0": [0, 0, 0, 59, 59, 108, 178, 219, 219, 241, 286, 287], "ζ = 1/6*": [46, 61, 70, 75, 97, 106, 199, 208, 220, 245, 255, 284], "ζ = 1/4": [59, 68, 73, 84, 101, 127, 208, 212, 226, 239, 246, 276], "ζ = 1/3*": [68, 70, 70, 84, 120, 121, 213, 215, 218, 245, 247, 273], "ζ = 1/2": [54, 64, 73, 81, 88, 140, 206, 212, 217, 226, 247, 284]}, "(0, 0, ζ)": {"ζ = 0": [0, 0, 0, 59, 59, 124, 178, 178, 219, 219, 287, 298], "ζ = 3/8*": [12, 12, 22, 58, 58, 122, 178, 178, 219, 219, 287, 298], "ζ = 3/4*": [23, 23, 44, 55, 55, 114, 179, 179, 219, 219, 289, 297], "ζ = 9/8*": [33, 33, 51, 51, 64, 103, 179, 179, 218, 218, 290, 296], "ζ = 3/2": [38, 38, 47, 47, 76, 94, 179, 179, 218, 218, 291, 296]}}, "density_of_states": {"bin_width_cm-1": 20, "percent_of_modes": [0, 1, 10, 19, 11, 4, 5, 0, 0, 3, 20, 8, 9, 4, 6]}, "mean_frequency_cm-1": 156, "mean_frequency_by_element_cm-1": {"Cs": 68, "Tm": 106, "S": 225}, "debye_temperature_of_the_mean_frequency_K": 299, "widest_gap_cm-1": 38, "branch_groups": [{"branches": 6, "range_cm-1": [0, 140], "kinetic_energy_percent": {"Cs": 50, "Tm": 44}}, {"branches": 6, "range_cm-1": [178, 298], "kinetic_energy_percent": {"S": 94}}], "zero_point_energy_meV_per_atom": 29.0, "vibrational_free_energy_meV_per_atom": {"50 K": 28, "100 K": 23, "200 K": 0, "298 K": -33, "600 K": -178, "1000 K": -430}, "vibrational_entropy_J_per_K_mol_atoms": {"50 K": 5.6, "100 K": 14.4, "200 K": 27.9, "298 K": 37.1, "600 K": 54.0, "1000 K": 66.6}, "isochoric_heat_capacity_J_per_K_mol_atoms": {"50 K": 9.1, "100 K": 16.4, "200 K": 22.0, "298 K": 23.5, "600 K": 24.6, "1000 K": 24.8}, "isochoric_specific_heat_at_298_K_J_per_g_K": 0.257, "mean_on_site_force_constant_N_per_m": {"Cs": 40, "Tm": 136, "S": 100}, "rms_displacement_along_one_axis_at_298_K_Å": {"Cs": 0.121, "Tm": 0.084, "S": 0.09}, "rms_displacement_along_one_axis_at_0_K_Å": {"Cs": 0.045, "Tm": 0.034, "S": 0.051}, "rms_displacement_by_axis_at_298_K_Å": {"Cs": {"c": 0.111, "perpendicular to c": 0.126}, "Tm": {"c": 0.089, "perpendicular to c": 0.082}, "S": {"c": 0.089, "perpendicular to c": 0.09}}}, "structure": {"cell": {"a": 3.995, "c": 23.999}, "sites": [["Cs", "3a", 0, 0, 0], ["Tm", "3b", 0, 0, 0.5], ["S", "6c", 0, 0, 0.2269]], "relaxed_in": "r²SCAN+rVV10", "starting_structure": "a calculated one from the Materials Project"}, "ground_state": {"method": "r²SCAN+rVV10", "program": "our DFT code", "energy_above_hull_meV_per_atom": 0, "magnetic_order_without_4f_moments": "none"}, "notes_on_the_results": {"notes": ["The zone's boundary is listed only where a wave doubles the cell. The softest mode there has 79% of its kinetic energy on Tm and 21% on S, and moves the atoms mostly perpendicular to c. Tm moves furthest."]}, "run_times": {"this_property": ["Our DFT code, r²SCAN+rVV10 single point, 7 runs (4 atoms, 256 k-points): 10 to 22 s each on 4 vCPUs (AMD EPYC), summing to 1.9 min.", "Our DFT code, r²SCAN+rVV10 single point, 27 runs: from 9 s (8 atoms, 128 k-points) to 28 s (16 atoms, 64 k-points) on 16 vCPUs (AMD EPYC), summing to 7.0 min.", "Our DFT code, r²SCAN DFPT permittivity and Born charges with their ground state (4 atoms, 100 k-points, 240-point k-mesh for the field's response in a reduced basis, 1,600-point k-mesh for the sum of the electric susceptibility): 1.8 min on 4 vCPUs (AMD EPYC).", "phonopy, phonon spectrum and thermal properties from given force constants (4 atoms): 2 s on 4 vCPUs (AMD EPYC).", "phonopy, phonon density of states from given force constants (4 atoms): 2 s on 4 vCPUs (AMD EPYC).", "phonopy, phonon dispersion from given force constants (4 atoms): 2 s on 4 vCPUs (AMD EPYC).", "Together these used 2.1 vCPU-hours."]}}